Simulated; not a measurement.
{"about": "The threshold displacement energy is the least kinetic energy that one atom of a crystal has to be given for a defect to be left behind. It decides which ions and electrons damage the crystal in plasma etching, ion implantation and electron microscopy, and it depends strongly on the direction of the kick.", "case": "Al, bonded to 4 N, in AlN (wurtzite structure), kicked in one direction (random direction 5, along [−0.52 1 −0.48 0.13], 41° from pointing at a bonded neighbour)", "series": ["Displacing Al, bonded to 4 N, in AlN (wurtzite structure), as the kick's direction (indexed in hexagonal axes) changes", "Displacing an atom A, bonded to 4 X, in crystals AX of the wurtzite structure, with the kick's direction fixed (random direction 5, along [−0.52 1 −0.48 0.13], 41° from pointing at a bonded neighbour), as the crystal changes"], "method": "Born–Oppenheimer molecular dynamics in r²SCAN, in VASP (plane waves to 400 eV, the PAW files Al_GW, N_GW_new, the Γ point alone, no spin, and Gaussian smearing of 0.1 eV), in a cell of 192 atoms at the lattice constants of r²SCAN. One atom of the relaxed crystal is given the kick, and our own velocity Verlet integrator moves the atoms on VASP's forces. Friction on the half of the atoms that lie farthest from the kick stands in for the rest of the crystal. A trajectory ends once every atom is back on a site of its own element, though not necessarily its first one, or once the damage has stopped changing. What is left is then relaxed, and counts as damage if an atom is still out of place and the cell lies over 0.5 eV above the perfect one. The kick is raised in strides of 20%, or more while no atom gets far, and the first stride that leaves damage is halved. Where an atom first went over 1.8 bonds and came back, at under two thirds of the threshold, the kicks 9.5% on either side are tried too.", "limits": "The nuclei are classical and start at rest, with no thermal or zero-point motion, which would blur the threshold. The electrons stay in their lowest state without spin, so excited states and doping play no part. The cell as a whole is neutral, though a vacancy and an interstitial in it can take opposite charges. Damage counts as lasting if it's still there at the end, however small the barrier to its healing, so much of it may not survive at room temperature. A stronger kick doesn't always leave more damage, and a narrow window of damage can be missed between the kicks that were tried, or below them.", "tests_of_the_method": "The cell's size, the friction and the rules for ending a trajectory were tested without DFT, on 180 thresholds in eight classical models of Si, diamond, SiC, GaN, CdTe, quartz and MgO, against longer runs in cells of about 4,000 atoms with no friction, and with the damage relaxed in both. Of the thresholds for any damage, 60% were the same and 86% within 20%, but 8% differed by over a factor of 1.5, and those for a vacancy and an interstitial did about as well. In the same models a search in steps of 9.5% found a lower window of damage in a tenth of the cases, a median 30% lower. The PAW files' errors at short range are from two free atoms' energy in r²SCAN, in VASP at 400 eV, less that with all electrons, in PySCF. Of 24 relaxed vacancy–interstitial pairs that were drawn at random (in Al2O3, AlN, GaAs, Ge, MgO, Si3N4, SiC, SiGe, SiO2), and run for 0.5 ps at about 250 K, 24 lasted. ", "lab_check": "In tetrahedral semiconductors this method passed its check against measurements. It sets r²SCAN's least threshold for a vacancy and an interstitial, over 10 to 16 directions, against one study's least threshold for each atom, as measured by irradiation with electrons: Si in Si, 10.4 against 12.9 eV (−19%, Loferski and Rappaport, Phys. Rev. 111, 432 (1958)); Ge in Ge, 9.52 against 14.5 eV (−34%, Loferski and Rappaport, Phys. Rev. 111, 432 (1958)); C in diamond, 31.1 against 35 eV (−11%, Phys. Rev. B 14, 3690 (1976)); C in SiC (3C), 18 against 21 eV (−14%, Limoge, C. R. Physique 9, 370 (2008)); As in GaAs, 10.4 against 10 eV (+4%, Barry et al., IEEE Trans. Nucl. Sci. 37, 1726 (1990)); P in InP, 10.4 against 8 eV (+30%, Massarani and Bourgoin, Phys. Rev. B 34, 2470 (1986)); Ga in GaN, 23.7 against 19 eV (+25%, IEEE Trans. Nucl. Sci. (2002)). The median error is 19%, against a pass mark of 25%. Of the 13 pairs whose measured values differ by a factor of 1.5 or more, 11 are in the right order, against a mark of 80%, and the error in their log ratios is 32% of those ratios' size, against a mark of 50%. Our rule for an empty site was changed after InP's first results had been seen. That is 7 of the 14 atoms that were planned, and the rest were left out for their cost and their little use in chips. Indium in InP wasn't among them, as its two measurements disagree (3 to 4 eV, and 6.7), but our 10.4 eV is at least 55% over both, and with 6.7 the pairs' order would just miss its mark. Our damage may be among any element and has to last only a picosecond or less, whereas a measurement is put down to one element, and sees only defects that last far longer.", "crystal_in_r²SCAN": {"name": "AlN (wurtzite structure)", "axes_in_which_directions_are_indexed_Å": {"a": [3.103, 0.0, 0.0], "b": [-1.552, 2.687, 0.0], "c": [0.0, 0.0, 4.976]}, "volume_per_atom_Å³": 10.37, "masses_Da": {"Al": 26.98, "N": 14.01}, "shortest_distance_between_the_supercell's_images_Å": 13.6, "the_struck_atom's_bonds_Å": {"N": [1.89, 1.89, 1.89, 1.9]}, "the_struck_atom's_Bader_charge": 2.4, "mean_Bader_charges": {"Al": 2.4, "N": -2.4}}, "direction": {"name": "random direction 5, along [−0.52 1 −0.48 0.13], 41° from pointing at a bonded neighbour", "unit_vector": [-0.51, 0.848, 0.141], "atoms_near_its_line": [{"element": "N", "ahead_Å": 0.27, "aside_Å": 1.88}, {"element": "N", "ahead_Å": 1.44, "aside_Å": 1.22}, {"element": "Al", "ahead_Å": 3.07, "aside_Å": 0.44}, {"element": "N", "ahead_Å": 3.34, "aside_Å": 1.44}, {"element": "N", "ahead_Å": 4.51, "aside_Å": 1.58}]}, "threshold_displacement_energy_in_r²SCAN": {"for_any_lasting_damage": {"eV": 59.0, "between_eV": [56.3, 61.6]}, "for_a_vacancy_and_an_interstitial": {"eV": 59.0, "between_eV": [56.3, 61.6]}, "about": "Each is the middle of the two kicks that it lies between. The second needs an empty site: one that is left over when as many sites as possible are each given an atom of their own, within 0.8 of their shortest bond, or 0.65 for an atom of another element that has a nearer site. The second is usually sought up to three times the first, or 153 eV. The first also counts switched bonds and swapped atoms, if they cost over 0.5 eV. Either counts damage among any of the crystal's elements, and not only the struck one."}, "kicks_tried_in_r²SCAN": [{"kick_eV": 11.9, "outcome": "no damage: the crystal healed", "farthest_move_of_the_struck_atom_Å": 1.72, "most_kinetic_energy_of_another_atom_eV": 2.6, "fs": 144, "steps": 54, "drift_in_energy_as_percent_of_the_kick": 2.2}, {"kick_eV": 14.3, "outcome": "no damage: the crystal healed", "farthest_move_of_the_struck_atom_Å": 1.91, "most_kinetic_energy_of_another_atom_eV": 2.9, "fs": 146, "steps": 58, "drift_in_energy_as_percent_of_the_kick": 1.7}, {"kick_eV": 17.2, "outcome": "no damage: the crystal healed", "farthest_move_of_the_struck_atom_Å": 2.08, "most_kinetic_energy_of_another_atom_eV": 3.2, "fs": 142, "steps": 61, "drift_in_energy_as_percent_of_the_kick": 1.1}, {"kick_eV": 20.6, "outcome": "no damage: the crystal healed", "farthest_move_of_the_struck_atom_Å": 2.23, "most_kinetic_energy_of_another_atom_eV": 3.4, "fs": 139, "steps": 65, "drift_in_energy_as_percent_of_the_kick": 1.0}, {"kick_eV": 24.8, "outcome": "no damage: the crystal healed", "farthest_move_of_the_struck_atom_Å": 2.36, "most_kinetic_energy_of_another_atom_eV": 3.6, "fs": 127, "steps": 71, "drift_in_energy_as_percent_of_the_kick": 0.5}, {"kick_eV": 29.7, "outcome": "no damage: the crystal healed", "farthest_move_of_the_struck_atom_Å": 2.5, "most_kinetic_energy_of_another_atom_eV": 4.8, "fs": 127, "steps": 76, "drift_in_energy_as_percent_of_the_kick": 0.4}, {"kick_eV": 35.7, "outcome": "no damage: the crystal healed", "farthest_move_of_the_struck_atom_Å": 2.64, "most_kinetic_energy_of_another_atom_eV": 6.3, "fs": 116, "steps": 74, "drift_in_energy_as_percent_of_the_kick": 0.5}, {"kick_eV": 42.8, "outcome": "no damage: the crystal healed", "farthest_move_of_the_struck_atom_Å": 2.8, "most_kinetic_energy_of_another_atom_eV": 8.2, "fs": 119, "steps": 80, "drift_in_energy_as_percent_of_the_kick": 0.5}, {"kick_eV": 51.4, "outcome": "no damage: the crystal healed", "farthest_move_of_the_struck_atom_Å": 3.01, "most_kinetic_energy_of_another_atom_eV": 10.4, "fs": 159, "steps": 103, "drift_in_energy_as_percent_of_the_kick": 0.5}, {"kick_eV": 56.3, "outcome": "no damage: the crystal healed", "farthest_move_of_the_struck_atom_Å": 3.14, "most_kinetic_energy_of_another_atom_eV": 11.6, "fs": 215, "steps": 135, "drift_in_energy_as_percent_of_the_kick": 0.0}, {"kick_eV": 61.6, "outcome": "damage (empty sites: 1 Al; atoms between sites or sharing one: 2 Al)", "farthest_move_of_the_struck_atom_Å": 4.51, "most_kinetic_energy_of_another_atom_eV": 13.1, "stored_energy_eV": 11.65, "fs": 630, "steps": 262, "drift_in_energy_as_percent_of_the_kick": 0.5}], "course_of_the_weakest_damaging_kick_in_r²SCAN": {"kick_eV": 61.6, "columns": ["fs", "the struck atom's distance from its site, Å", "its kinetic energy, eV", "the cell's potential energy, eV"], "rows": [[3.22, 0.67, 56.46, 5.0], [4.86, 0.99, 50.89, 9.63], [7.16, 1.41, 44.01, 13.53], [10.94, 2.01, 29.31, 23.35], [16.42, 2.6, 14.93, 27.19], [24.14, 3.02, 8.14, 28.01], [36.14, 3.3, 0.54, 36.96], [54.12, 3.47, 0.38, 44.64], [80.07, 3.66, 0.23, 42.96], [121.36, 3.88, 0.2, 37.66], [182.47, 3.72, 0.41, 35.61], [271.26, 4.21, 0.23, 31.06], [405.54, 3.92, 0.4, 21.77], [609.14, 3.95, 0.01, 17.4]], "highest_potential_energy": {"eV": 47.26, "as_percent_of_the_kick": 77, "fs": 69.4, "the_struck_atom's_distance_from_its_site_Å": 3.59}, "most_kinetic_energy_of_another_atom": {"element": "Al", "eV": 13.08, "fs": 15.5}, "closest_approaches_Å": {"Al–Al": 1.41, "Al–N": 1.33, "N–N": 1.34}, "error_of_the_PAW_files_for_two_free_atoms_that_close_as_percent_of_the_kick": {"Al–Al": -0.1, "Al–N": 0.1, "N–N": 0.1}}, "what_it_leaves_in_r²SCAN": {"kick_eV": 61.6, "the_struck_atom_ends": "between sites, 3.8 Å from its start", "empty_sites": [{"element": "Al", "from_the_struck_atom's_site_Å": 0.0}], "atoms_out_of_place": 2, "those_atoms": [{"atom": "the struck Al (number 0)", "moved_Å": 3.82, "nearest_site": "Al", "from_that_site_Å": 0.94, "from_the_nearest_empty_site_or_its_periodic_image_Å": 3.82, "neighbours_Å": [["N", 1.77], ["N", 1.86], ["N", 1.89], ["N", 1.98], ["Al", 2.45], ["Al", 2.5], ["Al", 2.58], ["Al", 2.59]]}, {"atom": "another Al (number 81)", "moved_Å": 1.72, "nearest_site": "Al", "from_that_site_Å": 1.72, "from_the_nearest_empty_site_or_its_periodic_image_Å": 5.63, "neighbours_Å": [["N", 1.81], ["N", 2.03], ["N", 2.04], ["N", 2.09], ["N", 2.14], ["Al", 2.4], ["Al", 2.41], ["Al", 2.45]]}], "atoms_that_took_a_like_atom's_site": 0, "stored_energy_eV": 11.65, "stored_as_percent_of_the_kick": 19}, "energies_by_method": {"about": "Single points in VASP, without spin, on the r²SCAN structures from the kick of 61.6 eV, each less the perfect cell's energy in the same method. They show how far the methods agree on the energies behind the threshold, and aren't thresholds themselves.", "potential_energy_of_its_highest_frame": {"r²SCAN": {"eV": 47.26}, "PBEsol": {"eV": 43.87, "percent_over_r²SCAN": -7.2}, "RPBE": {"eV": 45.06, "percent_over_r²SCAN": -4.7}, "HSE06": {"eV": 46.82, "percent_over_r²SCAN": -0.9}, "with_other_settings": {"r²SCAN on four k-points": {"eV": 47.28, "percent_over_r²SCAN": 0.0}}, "the_methods_agree_on_its_sign": true}, "energy_stored_in_the_relaxed_damage": {"r²SCAN": {"eV": 11.65}, "PBEsol": {"eV": 11.12, "percent_over_r²SCAN": -4.6}, "RPBE": {"eV": 11.39, "percent_over_r²SCAN": -2.2}, "HSE06": {"eV": 11.56, "percent_over_r²SCAN": -0.8}, "with_other_settings": {"r²SCAN on four k-points": {"eV": 11.65, "percent_over_r²SCAN": 0.0}}, "the_methods_agree_on_its_sign": true}, "spin": "In r²SCAN, a start from parallel moments on the atoms around the damage finds no lower state with spin."}, "projectiles_from_r²SCAN's_threshold_for_any_damage": {"about": "The least energy with which each could hand a free atom of this element 59.0 eV, in one head-on collision. These aren't a real ion's thresholds: it loses energy on its way in and pushes on several atoms at once, but in a compound can hand on more by way of another element's atom.", "ions_eV": {"H": 425.0, "He": 131.0, "B": 72.2, "F": 60.8, "Ar": 61.3, "As": 75.8, "Xe": 104.0}, "electron_keV": 490.0}, "structures": {"about": "Lengths are in Å, positions are Cartesian, and atoms are counted from 0.", "primitive_cell": {"symbols": ["Al", "Al", "N", "N"], "cell": [[3.1032, 0.0, 0.0], [-1.5516, 2.6875, 0.0], [0.0, 0.0, 4.9755]], "positions": [[0.0, 1.7916, 4.9638], [1.5516, 0.8958, 2.4761], [0.0, 1.7916, 1.8864], [1.5516, 0.8958, 4.3742]]}, "struck_atom_of_the_primitive_cell": 0, "supercell_in_primitive_vectors": [[3, 3, -2], [-3, -3, -2], [1, 5, 0]], "struck_atom_of_the_supercell": {"number": 0, "starts_at": [-3.103, -3.583, -4.987]}, "supercell_after_the_kick_of_61.6_eV": {"symbols": ["Al", "Al", "N", "N", "Al", "Al", "N", "N", "Al", "Al", "N", "N", "Al", "Al", "N", "N", "Al", "Al", "N", "N", "Al", "Al", "N", "N", "Al", "Al", "N", "N", "Al", "Al", "N", "N", "Al", "Al", "N", "N", "Al", "Al", "N", "N", "Al", "Al", "N", "N", "Al", "Al", "N", "N", "Al", "Al", "N", "N", "Al", "Al", "N", "N", "Al", "Al", "N", "N", "Al", "Al", "N", "N", "Al", "Al", "N", "N", "Al", "Al", "N", "N", "Al", "Al", "N", "N", "Al", "Al", "N", "N", "Al", "Al", "N", "N", "Al", "Al", "N", "N", "Al", "Al", "N", "N", "Al", "Al", "N", "N", "Al", "Al", "N", "N", "Al", "Al", "N", "N", "Al", "Al", "N", "N", "Al", "Al", "N", "N", "Al", "Al", "N", "N", "Al", "Al", "N", "N", "Al", "Al", "N", "N", "Al", "Al", "N", "N", "Al", "Al", "N", "N", "Al", "Al", "N", "N", "Al", "Al", "N", "N", "Al", "Al", "N", "N", "Al", "Al", "N", "N", "Al", "Al", "N", "N", "Al", "Al", "N", "N", "Al", "Al", "N", "N", "Al", "Al", "N", "N", "Al", "Al", "N", "N", "Al", "Al", "N", "N", "Al", "Al", "N", "N", "Al", "Al", "N", "N", "Al", "Al", "N", "N", "Al", "Al", "N", "N", "Al", "Al", "N", "N"], "cell": [[4.6548, 8.0624, -9.9511], [-4.6548, -8.0624, -9.9511], [-4.6548, 13.4373, 0.0]], "positions": [[-6.19, -1.96, -3.43], [-1.55, -4.48, -7.41], [-3.09, -3.59, -8.08], [-1.35, -4.58, -5.63], [-4.55, -0.83, -5.09], [-3.08, -1.83, -7.4], [-4.67, -0.91, -8.03], [-3.08, -1.61, -5.61], [-6.22, 1.83, -5.03], [-4.64, 0.9, -7.48], [-6.2, 1.8, -8.05], [-4.66, 0.96, -5.56], [-7.76, 4.5, -4.99], [-6.21, 3.6, -7.48], [-7.75, 4.48, -8.07], [-6.21, 3.59, -5.57], [-1.55, -0.91, -9.96], [-0.03, -1.75, -12.47], [-1.57, -0.89, -13.05], [0.02, -1.82, -10.58], [-1.55, -0.92, -4.99], [0.0, -1.81, -7.47], [-1.54, -0.91, -8.08], [0.02, -1.79, -5.58], [-1.53, -0.89, 0.0], [-0.01, -1.79, -2.5], [-1.56, -0.88, -3.08], [0.01, -1.79, -0.6], [-3.09, 1.79, -9.96], [-1.55, 0.9, -12.45], [-3.11, 1.78, -13.03], [-1.55, 0.88, -10.55], [-3.04, 1.81, -5.05], [-1.54, 0.87, -7.47], [-3.09, 1.79, -8.06], [-1.5, 0.91, -5.58], [-3.1, 1.77, -0.04], [-1.49, 0.9, -2.52], [-3.01, 1.85, -3.14], [-1.56, 0.9, -0.63], [-4.65, 4.47, -4.98], [-3.1, 3.59, -7.48], [-4.65, 4.49, -8.06], [-3.09, 3.6, -5.58], [-4.65, 4.48, -0.01], [-3.07, 3.62, -2.5], [-4.65, 4.46, -3.07], [-3.11, 3.56, -0.61], [-6.21, 7.21, -4.98], [-4.7, 6.28, -7.4], [-6.22, 7.16, -8.08], [-4.65, 6.23, -5.53], [-0.01, 1.79, -9.96], [1.55, 0.91, -12.45], [0.0, 1.76, -13.04], [1.55, 0.89, -10.55], [0.02, 1.81, -5.01], [1.55, 0.89, -7.48], [0.0, 1.79, -8.07], [1.56, 0.89, -5.58], [0.0, 1.79, -0.02], [1.57, 0.9, -2.51], [0.04, 1.81, -3.1], [1.55, 0.89, -0.63], [0.02, 1.79, 4.95], [1.55, 0.9, 2.48], [0.0, 1.77, 1.84], [1.56, 0.88, 4.37], [-1.56, 4.49, -9.97], [0.02, 3.56, -12.47], [-1.57, 4.35, -13.15], [-0.08, 3.56, -10.54], [-1.54, 4.49, -4.99], [0.01, 3.59, -7.52], [-1.56, 4.5, -8.07], [0.0, 3.6, -5.6], [-1.54, 4.47, 0.0], [0.0, 3.59, -2.5], [-1.54, 4.5, -3.09], [0.0, 3.58, -0.61], [-3.2, 7.1, -9.8], [-1.54, 7.75, -11.56], [-3.02, 7.22, -13.02], [-1.56, 6.36, -10.4], [-3.12, 7.18, -4.97], [-1.56, 6.27, -7.43], [-3.14, 7.18, -7.97], [-1.56, 6.28, -5.55], [-3.09, 7.16, 0.0], [-1.55, 6.28, -2.49], [-3.1, 7.17, -3.07], [-1.55, 6.26, -0.59], [-4.66, 9.84, -9.98], [-3.24, 9.09, -12.61], [-4.75, 9.91, -13.11], [-3.0, 8.86, -10.67], [-4.68, 9.84, -4.97], [-3.13, 8.97, -7.4], [-4.62, 9.85, -8.12], [-3.06, 8.98, -5.53], [-4.65, 9.85, -0.01], [-3.11, 8.97, -2.49], [-4.64, 9.86, -3.07], [-3.08, 8.95, -0.58], [1.55, 4.47, -10.18], [3.09, 3.59, -12.47], [1.54, 4.5, -12.63], [3.16, 3.55, -10.53], [1.54, 4.48, -5.0], [3.08, 3.59, -7.54], [1.54, 4.49, -8.15], [3.08, 3.58, -5.62], [1.56, 4.48, 0.0], [3.06, 3.59, -2.51], [1.54, 4.48, -3.1], [3.12, 3.57, -0.63], [0.09, 7.11, -9.79], [1.55, 6.27, -12.44], [-0.11, 7.25, -13.0], [1.56, 6.34, -10.52], [0.0, 7.16, -4.98], [1.58, 6.24, -7.47], [0.01, 7.17, -7.97], [1.55, 6.26, -5.57], [0.01, 7.15, 0.01], [1.54, 6.27, -2.5], [0.0, 7.17, -3.08], [1.55, 6.26, -0.61], [-1.56, 9.91, -9.92], [0.13, 9.1, -12.62], [-1.56, 9.84, -13.04], [-0.11, 8.87, -10.66], [-1.54, 9.86, -4.95], [0.0, 8.96, -7.42], [-1.56, 9.84, -8.06], [0.0, 8.96, -5.55], [-1.54, 9.85, -0.01], [0.0, 8.95, -2.48], [-1.54, 9.86, -3.06], [0.01, 8.95, -0.58], [-3.12, 12.55, -9.96], [-1.56, 11.67, -12.44], [-3.11, 12.53, -13.04], [-1.56, 11.64, -10.55], [-3.11, 12.54, -4.99], [-1.56, 11.65, -7.46], [-3.1, 12.53, -8.07], [-1.55, 11.65, -5.57], [-3.1, 12.54, -0.01], [-1.55, 11.65, -2.49], [-3.1, 12.55, -3.09], [-1.55, 11.64, -0.6], [3.09, 7.17, -4.99], [4.66, 6.29, -7.49], [3.11, 7.17, -8.06], [4.65, 6.29, -5.59], [1.55, 9.83, -4.98], [3.11, 8.96, -7.47], [1.53, 9.83, -8.11], [3.08, 8.93, -5.58], [-0.01, 12.53, -4.99], [1.54, 11.62, -7.5], [-0.01, 12.53, -8.07], [1.48, 11.61, -5.62], [-0.01, 12.53, 0.0], [1.54, 11.63, -2.5], [0.01, 12.56, -3.09], [1.54, 11.66, -0.6], [-1.54, 15.22, -9.97], [0.0, 14.34, -12.45], [-1.55, 15.22, -13.02], [0.02, 14.32, -10.54], [-1.56, 15.24, -5.01], [-0.01, 14.32, -7.49], [-1.55, 15.21, -8.07], [-0.01, 14.33, -5.58], [-1.58, 15.23, 0.0], [0.02, 14.33, -2.48], [-1.51, 15.24, -3.1], [-0.01, 14.33, -0.59], [3.12, 12.32, -5.12], [4.7, 11.62, -7.45], [3.09, 12.54, -8.06], [4.55, 11.5, -5.67], [1.48, 15.29, -5.08], [3.12, 14.31, -7.46], [1.56, 15.22, -8.01], [3.09, 14.31, -5.4], [-0.06, 17.95, -5.06], [1.55, 17.04, -7.5], [0.0, 17.92, -8.06], [1.53, 17.06, -5.58]]}}, "run_times": ["r²SCAN relaxation of the crystal's own cell in VASP (4 atoms): 152 s on 16 vCPUs (AMD EPYC).", "r²SCAN relaxation in VASP (192 atoms): 299 s on 32 vCPUs (Intel Xeon).", "a leg of a r²SCAN trajectory in VASP, 21 runs (192 atoms): 402 to 3,764 s each on 32 vCPUs (AMD EPYC, Intel Xeon).", "r²SCAN relaxation after a trajectory, in VASP (192 atoms): 462 s on 32 vCPUs (AMD EPYC).", "single points in VASP (r²SCAN, PBEsol, RPBE), 3 runs (192 atoms): 194 to 291 s each on 32 vCPUs (AMD EPYC).", "single point in VASP (r²SCAN), 4 runs (192 atoms): 269 to 459 s each on 32 vCPUs (AMD EPYC, Intel Xeon).", "single points in VASP (r²SCAN, HSE06), 3 runs (192 atoms): 705 to 833 s each on 32 vCPUs (AMD EPYC).", "r²SCAN single point in VASP, with Bader's charges by critic2 (192 atoms): 220 s on 32 vCPUs (AMD EPYC)."]}